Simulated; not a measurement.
{"formula": "Sr2IrN2", "space_group": "I4/mmm", "property": "surface energy and work function", "of": {"face": "(0 0 1)", "termination": "SrN, with Ir at 1.83 Å beneath it as cut"}, "method": {"name": "r²SCAN on a slab", "program": "dft", "known_error": "In our r²SCAN tests on four faces of Fe and Ni, work functions were 0.25 to 1.0 eV too low, and Fe's mean surface energy matched measurement; other magnets' are untested."}, "notes": ["Those differ slightly, which adds to the error of any difference between the runs, and can by itself fail a check.", "The slab was started in the crystal's magnetic order, and no other was tried at the face.", "The surface stress is rough: in our test on one face of a metal, it went from 0.8 to 1.9 N/m with the mesh and the thickness.", "The cut breaks 13.1 Sr–N (2.61 Å) bonds per nm², for the two new faces together.", "The slab is bare and stoichiometric. A learned potential (PET-OMat) chose its cut and starting positions, from which r²SCAN relaxed it. A reconstruction may have been missed, and no other thickness was tried.", "The values leave out spin–orbit coupling."], "caution": "The crystal's structure or ground state is in some doubt; see the notes after the results.", "structure": {"cell": {"a": 3.904, "c": 12.531}, "sites": [["Sr", "4e", 0, 0, 0.3556], ["Ir", "2a", 0, 0, 0], ["N", "4e", 0, 0, 0.1474]], "relaxed_in": "r²SCAN", "starting_structure": "a calculated one, made by putting other elements into a structure from the Materials Project or the Crystallography Open Database and relaxing it with the learned potential PET-OMat", "slab": {"atoms": 10, "thickness_A": 12.5, "surface_cell": {"a": 3.9, "b": 3.9, "gamma": 90.0}}}, "values": {"surface_energy_J_per_m2": 0.75, "work_function_eV": 1.57, "tensile_surface_stress_averaged_over_directions_N_per_m": 1.9, "outer_atoms_move_out_from_slab_middle_A": {"Sr": 0.03, "N": 0.01}}, "ground_state": {"method": "r²SCAN", "program": "dft", "energy_above_hull_meV_per_atom": 0, "magnetic_order": "antiferromagnetic"}, "notes_on_the_results": {"notes": ["The remaining notes are on the crystal's structure and ground state.", "DFT often gives a metal weak moments that the real one lacks, so this one's may not be real."]}, "run_times": {"this_property": ["The learned potential PET-OMat, first guess at the structure, which DFT may not use (10 atoms): 7 s on 4 vCPUs (Intel Xeon).", "The learned potential PET-OMat, screening and relaxations of candidate slabs, 3 runs (at most 96 atoms): from 24 s (1 face) to 2.9 min (13 faces) on 16 vCPUs (AMD EPYC), summing to 4.5 min.", "r²SCAN relaxation in a fixed cell, 2 runs (spin-polarised, cell with vacuum): 15 s (10 atoms, 100 k-points, 5 steps) and 56 s (40 atoms, 21 k-points, 6 steps) on 16 vCPUs (AMD EPYC).", "r²SCAN single point, 2 runs (spin-polarised): 37 s (10 atoms, 1,200 k-points) and 50 s (40 atoms, 50 k-points, cell with vacuum) on 16 vCPUs (AMD EPYC).", "r²SCAN single point (10 atoms, 196 k-points, spin-polarised, cell with vacuum): 39 s on 4 vCPUs (Intel Xeon 6975P-C).", "r²SCAN single point (10 atoms, 1,176 k-points, spin-polarised): 3 s on one H100 GPU.", "r²SCAN relaxation in a fixed cell (30 atoms, 30 k-points, spin-polarised, cell with vacuum, 5 steps): 2.2 min on 16 vCPUs (Intel Xeon).", "r²SCAN single point (30 atoms, 70 k-points, spin-polarised, cell with vacuum): 7.8 min on 16 vCPUs (AMD EPYC).", "r²SCAN single point (10 atoms, 1,260 k-points, spin-polarised): 29 s on 16 vCPUs (AMD EPYC).", "Together these used 4.8 vCPU-hours and 3 s of an H100.", "These runs were for 3 cuts of its faces together."]}}